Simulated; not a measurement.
{"formula": "PdAu2Zn4", "space_group": "Cmmm", "property": "orbital make-up of the electronic states", "method": {"name": "r²SCAN, with Löwdin's projections of the states", "program": "our DFT code", "known_error": "In our tests on 61 crystals, our DFT code and VASP agreed within 0.05 eV on a centre and 1 point on a share nine times in ten, but another choice of orbitals often changes a share by 10 to 60% of itself, and typically moves a centre by 0.1 eV, or by 0.3 for an early metal's d and 0.7 for a metal's p."}, "notes": ["Our DFT code projects the states on free atoms' orbitals, made orthogonal by Löwdin's method, and our own script averages over energy, so counts and shares are approximate.", "A shell's centre is the mean energy of the middle 80% of its filled states, over all its element's atoms, and its marks are the means around their 10% and 90% points. Its count includes its share of the bonds, so a formally empty shell has one too.", "In our tests against measurement (in arXiv:1505.05245 and arXiv:2007.11150), r²SCAN put the d states of Zn and Cd 1.6 to 3.2 eV too high.", "Energies are from the Fermi level, and states are counted down to −12 eV, or −17 for Zn 3d. A shell may have gaps between its marks, so its centre is a mean and needn't be a level. Weight in a distant band can pull a mark far out, and the centre too.", "Densities of states are of both spins, and are converged to about 5%, except beside narrow peaks and in dips. Those at the Fermi level are averaged over about 0.1 eV, so beside a steep edge they take in its tail.", "These states are calculated without spin–orbit coupling, which would split Au 5d."], "caution": "Some of these results are doubtful; see the notes after them.", "structure": {"cell": {"a": 6.412, "b": 8.43, "c": 4.206}, "sites": [["Pd", "2a", 0, 0, 0], ["Au", "4j", 0, 0.237, 0.5], ["Zn", "4e", 0.25, 0.25, 0], ["Zn", "4h", 0.2804, 0, 0.5]], "relaxed_in": "r²SCAN", "starting_structure": "a calculated one from the Alexandria database"}, "values": {"filled_shells": {"Pd 4d": {"electrons_per_atom": 9.6, "centre_eV": -3.12, "lower_mark_eV": -5.6, "upper_mark_eV": -2.0}, "Au 5d": {"electrons_per_atom": 9.8, "centre_eV": -5.3, "lower_mark_eV": -7.3, "upper_mark_eV": -3.6}, "Zn 3d": {"electrons_per_atom": 10.0, "centre_eV": -7.59, "lower_mark_eV": -8.1, "upper_mark_eV": -6.7}}, "states_at_the_fermi_level_per_eV_per_atom": 0.31, "mean_states_per_eV_per_atom_in_ranges_from_the_fermi_level": {"−1.5 to 0 eV": 0.3, "−0.3 to 0 eV": 0.31, "0 to 0.3 eV": 0.32, "0 to 1.5 eV": 0.26}, "shares_at_the_fermi_level_percent": {"Au 5d": 7, "Pd 4d": 6, "Zn 3d": 1, "the rest": 86}, "states_at_the_fermi_level_per_eV_per_atom_of_its_element": {"Pd 4d": 0.14, "Au 5d": 0.076, "Zn 3d": 0.006}}, "ground_state": {"method": "r²SCAN", "program": "our DFT code", "energy_above_hull_meV_per_atom": 46, "magnetic_order": "none"}, "notes_on_the_results": {"notes": ["Within 1.5 eV of the Fermi level the density of states, per eV and atom and averaged over about 0.1 eV, is highest (0.33) at the lower end of that range. Within 1.5 eV of the Fermi level it is lowest (0.21) at +1.45 eV.", "The rest of the states lies in shells that aren't named, such as most elements' outer s, or in no orbital, as between the atoms. At the Fermi level it is so large that the named shells are a poor description. Most metals' empty p shells aren't projected on, so their neighbours' counts and shares take in part of that weight."]}, "run_times": {"this_property": ["Our DFT code, r²SCAN single point with density of states (7 atoms, 441 k-points, 2,704-point k-mesh for the density of states): 15 s on 16 vCPUs (AMD EPYC)."]}}